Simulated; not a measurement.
{"formula": "BaSr4Te5", "space_group": "I4/mmm", "property": "relaxed structure and formation energy", "method": {"name": "r²SCAN+rVV10", "program": "dft", "known_error": "On compounds with a large volume per atom in our tests, it missed measured formation enthalpies by 0.06 eV per atom and volumes by 1.7% on average. Its competing phases and elements may have used any of our builds. Put on one zero, their energies agreed within 0.13 meV per atom in nine of ten, but about one magnetic run in fifty ended in another state."}, "notes": ["A learned potential took the relaxation's first steps, and DFT finished it. No distortion of lower symmetry was looked for, except any that an order of spins or orbitals brings, so the crystal may be unstable against one.", "The values with spin–orbit coupling rest on a further run, with no atom moved. All the others leave it out.", "The hull is built from a list of measured and predicted phases of these elements, in the same method. Most of those were relaxed by a learned potential and then loosely by DFT, which in a few left the potential's cell as it was.", "A label such as Sr1 counts that element's sites, in the structure's order.", "The formation energy is relative to bcc Ba, fcc Sr (ferromagnetic in r²SCAN+rVV10, unlike the real metal; the moments lower that metal by about 8 meV per Sr atom) and trigonal Te.", "Our list of phases has no other structure of this formula, so none was compared.", "The gap in r²SCAN+rVV10 is typically 20 to 30% too narrow, by our tests.", "With spin–orbit coupling a gap in r²SCAN+rVV10 is usually too narrow, so it needn't be nearer the real one than the gap without."], "structure": {"cell": {"a": 4.773, "c": 33.679}, "sites": [["Ba", "2a", 0, 0, 0], ["Sr", "4e", 0, 0, 0.201], ["Sr", "4e", 0, 0, 0.3986], ["Te", "2b", 0, 0, 0.5], ["Te", "4e", 0, 0, 0.1026], ["Te", "4e", 0, 0, 0.2997]], "relaxed_in": "r²SCAN+rVV10", "before_relaxation": {"source": "a calculated one from the Alexandria database", "space_group": "I4/mmm", "cell": {"a": 4.813, "c": 33.957}, "sites": [["Ba", "2a", 0, 0, 0], ["Sr", "4e", 0, 0, 0.2011], ["Sr", "4e", 0, 0, 0.3983], ["Te", "2b", 0, 0, 0.5], ["Te", "4e", 0, 0, 0.1028], ["Te", "4e", 0, 0, 0.2996]]}}, "values": {"formation_energy_eV_per_atom": -2.042, "energy_above_hull_meV_per_atom": 13, "cohesive_energy_eV_per_atom": 4.29, "band_gap_eV": 1.96, "gap_is_direct": false, "least_direct_gap_eV": 1.99, "density_g_per_cm3": 4.87, "volume_Å3_per_atom": 38.36, "magnetic_order": "none", "formation_energy_with_spin_orbit_eV_per_atom": -2.034, "band_gap_with_spin_orbit_eV": 1.69, "least_direct_gap_with_spin_orbit_eV": 1.72, "dimensions_of_bonding": 3, "is_polar": false, "nearest_neighbours_Å": {"Sr–Te": 3.31, "Ba–Te": 3.38}, "neighbours": {"Ba": "6 Te (4 at 3.38 and 2 at 3.46 Å) [BaTe₆ octahedron]", "Sr1": "6 Te (1 at 3.31, 1 at 3.32 and 4 at 3.38 Å) [SrTe₆ octahedron]", "Sr2": "6 Te (1 at 3.33, 4 at 3.38 and 1 at 3.42 Å) [SrTe₆ octahedron]", "Te1": "4 Ba at 3.38 Å and 2 Sr at 3.42 Å", "Te2": "5 Sr (1 at 3.31 and 4 at 3.38 Å) and 1 Ba at 3.46 Å", "Te3": "6 Sr (1 at 3.32, 1 at 3.33 and 4 at 3.38 Å)"}, "lowest_mixture_of_other_formulas": [{"formula": "SrTe", "space_group": "Fm-3m", "share_of_atoms": 0.8, "formation_energy_eV_per_atom": -2.04, "structure_is_from": "the Materials Project"}, {"formula": "BaTe", "space_group": "Fm-3m", "share_of_atoms": 0.2, "formation_energy_eV_per_atom": -2.114, "structure_is_from": "the Materials Project"}], "energy_above_that_mixture_meV_per_atom": 13}, "notes_on_the_results": {"notes": ["Through its 6 Te, Ba shares edges with 4 Ba and 8 Sr, and corners with 4 Ba (Ba–Te–Ba 180°) and 2 Sr. Through its 6 Te, Sr1 shares edges with 12 Sr, and corners with 1 Ba and 5 Sr (Sr–Te–Sr 179 to 180°). Through its 6 Te, Sr2 shares edges with 4 Ba and 8 Sr, and corners with 6 Sr (Sr–Te–Sr 179 to 180°).", "The relaxed crystal is itself among the listed phases, one from Alexandria.", "No moments survive from a start with parallel spins.", "The band gap is indirect, from Γ to the zone-boundary point k = (0, 0, 1). At their nearest, the two edges' k-points lie 0.19 Å⁻¹ apart. The least direct gap lies at Γ. Here k is in the reciprocal axes of the conventional cell."]}, "run_times": {"relaxation_and_ground_state": ["The learned potential PET-MAD, first guess at the structure, which DFT may not use (10 atoms): 11 s on 4 vCPUs (AMD EPYC).", "r²SCAN+rVV10 single point, 2 runs (10 atoms, 25 k-points): 7 s and 13 s (spin-polarised) on 4 vCPUs (AMD EPYC).", "r²SCAN+rVV10 relaxation (10 atoms, 25 k-points, 4 steps): 12 s on 4 vCPUs (AMD EPYC).", "r²SCAN+rVV10 relaxation (10 atoms, 128 k-points, 2 steps): 9 s on 16 vCPUs (AMD EPYC).", "r²SCAN+rVV10 single point with band energies, 2 runs (10 atoms, 25 k-points): 9 s (bands at 6 k-points) and 15 s (bands at 31 k-points) on 4 vCPUs (AMD EPYC).", "r²SCAN+rVV10+SOC single point with band energies, 2 runs (10 atoms, 25 k-points): 11 s (bands at 9 k-points) and 14 s (with a search for the band edges over many further k-points) on 16 vCPUs (AMD EPYC).", "Together these used 14 vCPU-minutes."]}}